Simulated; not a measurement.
{"formula": "BaSr4Ir", "space_group": "C2/m", "property": "Bader charges", "method": {"name": "r²SCAN, with Bader's analysis of an all-electron density by linearised augmented plane waves (LAPW), on the structure that was relaxed by PAW", "program": "The DFT code, after a first analysis in the DFT code", "known_error": "LAPW is used since a first analysis by PAW showed a very flat density between the atoms. There a small change of the density can create, remove or multiply the electrons outside the atoms, and the DFT code warns that even a small error or strain can change an atom's charge by over 1 e. We give no figure for LAPW's own error, and these values are for one functional, one volume and one k-mesh, and for its default basis. A larger basis can still change or remove a faint maximum."}, "notes": ["Sites are numbered by element in the order of the structure's list, and are given only where an element's atoms differ by 0.05 e or more.", "A Bader charge is not an oxidation state: in a salt it's usually smaller, and in an alloy it also counts how the atoms share the space.", "Our own script averages the atoms' charges, and gives any maximum of the density on a bond between two like atoms of a non-metal or metalloid to those atoms.", "Electrons between the atoms, as in an electride, count as an atom's unless the density has a maximum there.", "The values leave out spin–orbit coupling.", "The remaining notes are on the crystal's structure and ground state.", "r²SCAN can give a metal moments that are too large, or that the real one lacks, and can choose the wrong order."], "values": {"mean_charges_e": {"Ba": 0.18, "Sr": 0.58, "Ir": -2.48}, "charges_of_unlike_sites_e": {"Sr1": 0.82, "Sr2": 0.09, "Sr3": 0.7}, "mean_basin_volumes_Å3": {"Ba": 62.4, "Sr": 43.8, "Ir": 51.0}}, "structure": {"cell": {"a": 19.897, "b": 8.416, "c": 7.136, "beta": 104.86}, "sites": [["Ba", "4i", 0.1985, 0, 0.1744], ["Sr", "4g", 0, 0.2741, 0], ["Sr", "4i", 0.3263, 0, 0.7716], ["Sr", "8j", 0.1027, 0.2576, 0.6112], ["Ir", "4i", 0.4737, 0, 0.6472]], "relaxed_in": "r²SCAN", "starting_structure": "a calculated one from the Alexandria database"}, "ground_state": {"method": "r²SCAN", "program": "dft", "energy_above_hull_meV_per_atom": 82, "magnetic_order": "ferromagnetic", "kind_of_order_is_decided_in_this_method": false}, "notes_on_the_results": {"notes": ["LAPW finds no maxima of the density that belong to no atom, but a small change of the density could create some.", "A run by PAW on the same build, with a cutoff of 700 eV, has no electrons outside the atoms, and the same charges within 0.02 e.", "The LAPW run was spin-polarised, and its cell of 12 atoms ended with an absolute magnetisation of 3.98 μB, for the first analysis's 3.97. Its warning lost_moment compares with the moments that it began with."]}, "run_times": {"this_property": ["r²SCAN single point with Bader charges (12 atoms, 160 k-points, spin-polarised): 16 min on 16 vCPUs (Intel Xeon).", "r²SCAN all-electron LAPW single point with Bader charges (12 atoms, 160 k-points, spin-polarised): 29 min on 16 vCPUs (Intel Xeon).", "r²SCAN single point with Bader charges (12 atoms, 160 k-points, spin-polarised, 700 eV cutoff): 2.3 min on 16 vCPUs (Intel Xeon).", "Together these used 13 vCPU-hours."]}}